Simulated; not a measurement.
{"series": "the dangling bond left at site 196 in a stack of amorphous HfO₂ on monolayer MoS₂, and in stacks of the same bonding, by the sheet's metal", "what_changes": "the sheet's metal", "about": "These values are gathered from the members' own records, and the series may have further members that aren't given here. A pair of members is compared in the methods that have both. The methods disagree on it if two put it in opposite orders, each by more than any stated margin, and it's otherwise too close to tell if one is within that margin. Signs are counted likewise. A percentage is null where the mean size is within the margin. Agreement between methods doesn't show that they're right.", "quantities": [{"quantity": "the level +1/0, in eV over the valence edge that each member names", "methods_and_checks": ["Plane-wave PAW DFT, with waves that fade out about a cutoff of 510 eV and end at 561, the one k-point (¼, ¼, ¼) and 0.01 eV of Gaussian smearing. The meta-GGA r²SCAN and the screened hybrid HSE06 each relaxed all the atoms, at a fixed lattice. In this stack r²SCAN has rVV10 and HSE06 has D3(BJ), and the others have no dispersion. In the model that corrects for periodic images, the sheet has its bulk crystal's permittivities over one layer's spacing, and a further 0.6 Å of vacuum, with smoothed edges, parts it from the insulator on each side. That width was fitted to the far atoms' potentials in 58 charged states of such stacks with glasses, and in five with h-BN. Each cell is a periodic stack of 200 to 350 atoms or so, and a charge's images are corrected for in a model of layered dielectrics. Each charge has the lowest form that a search found near that site with the charge kept at the defect. Where a level lies outside the stack's gap, one of its charges is only metastable, and may lie several eV over a form that gives its carrier to the bands. A layer's band edges are calculated apart, in the same functional on a k-mesh, and lined up by the potential at its inner atoms. They are the bulk material's, and lack a thin layer's confinement, though a monolayer's are those of the lone sheet. A crystal's have r²SCAN's shift from spin–orbit coupling, which nothing else has, and a glass's lie in the tails of its bands. Against 10 measured levels of dangling bonds at Si and SiC under SiO₂, HSE06 was 0.58 eV off on average (28% of the gap). That failed our check, as it did no better between like cases than predicting no change. On Si its +1/0 levels were on average 0.31 eV too low (28%), and its 0/−1 levels 0.13 eV too high (12%). On SiC those of a C adatom over a second-layer C, which may not be the measured centre, were 2.01 eV too high (62%). Against 46 measured levels of main-group defects in bulk crystals, placed in the middle of such stacks' channels, HSE06 gave a value for 43, and was 0.13 eV off on average (7% of the gap). That missed our marks, but beat predicting no change between like cases. Against 24 measured levels of transition metals placed likewise, HSE06 was 0.18 eV off on average (13% of the gap). That passed our check. Against 9 measured levels in insulators, which are less surely assigned, HSE06 gave a value for 7, and was 0.54 eV off on average (8% of the insulator's calculated gap), mostly too low. That missed our marks, but beat predicting no change between like cases. Against 36 measured valence offsets at insulators, HSE06 was 0.73 eV off on average (36% of their size), mostly too low. That missed our marks, but beat predicting no change between like cases. HSE06's isotropic hyperfine couplings were a median of 22% from 9 measured ones. That missed our marks, but beat predicting no change between like cases."], "members": [{"member": "Mo: a dangling bond on O, backed by three Hf, 1.5 Å into the amorphous HfO₂ from interface 2, monolayer MoS₂ over amorphous HfO₂ (at H196), from the valence edge of monolayer MoS₂", "note": "In HSE06 these two charges are never the lowest together. In HSE06's charge +1 every held start rebonded, so that the defect left the site at which it was made, or spread into the glass. A level to a charge that stayed includes that rearrangement, which needn't be undone when the carrier returns.", "HSE06": 0.82, "HISS": 0.91, "TASK": 0.35, "r²SCAN": 0.23}, {"member": "W: a dangling bond on O, backed by three Hf, 1.5 Å into the amorphous HfO₂ from interface 2, monolayer WS₂ over amorphous HfO₂ (at H196), from the valence edge of monolayer WS₂", "note": "In HSE06 these two charges are never the lowest together. In HSE06's charge +1 every held start rebonded, so that the defect left the site at which it was made, or spread into the glass. A level to a charge that stayed includes that rearrangement, which needn't be undone when the carrier returns.", "HSE06": 0.37, "HISS": 0.45, "TASK": -0.01, "r²SCAN": -0.14}], "agreement": {"margin": 0.05, "HISS against HSE06": {"on_each_member's_sign": {"agree": 2, "disagree": 0}, "on_each_pair's_order": {"agree": 1, "disagree": 0}, "mean_difference": 0.085, "mean_absolute_difference_as_percent_of_the_mean_size": 14.3, "mean_absolute_difference_in_changes_between_members_as_percent_of_their_mean_size": 2.2}, "TASK against HSE06": {"on_each_member's_sign": {"agree": 1, "disagree": 0, "too_close_to_tell": 1}, "on_each_pair's_order": {"agree": 1, "disagree": 0}, "mean_difference": -0.425, "mean_absolute_difference_as_percent_of_the_mean_size": 71.4, "mean_absolute_difference_in_changes_between_members_as_percent_of_their_mean_size": 20.0}, "r²SCAN against HSE06": {"on_each_member's_sign": {"agree": 1, "disagree": 1}, "on_each_pair's_order": {"agree": 1, "disagree": 0}, "mean_difference": -0.55, "mean_absolute_difference_as_percent_of_the_mean_size": 92.4, "mean_absolute_difference_in_changes_between_members_as_percent_of_their_mean_size": 17.8}}}, {"quantity": "the level +1/−1, in eV over the valence edge that each member names", "methods_and_checks": ["Plane-wave PAW DFT, with waves that fade out about a cutoff of 510 eV and end at 561, the one k-point (¼, ¼, ¼) and 0.01 eV of Gaussian smearing. The meta-GGA r²SCAN and the screened hybrid HSE06 each relaxed all the atoms, at a fixed lattice. In this stack r²SCAN has rVV10 and HSE06 has D3(BJ), and the others have no dispersion. In the model that corrects for periodic images, the sheet has its bulk crystal's permittivities over one layer's spacing, and a further 0.6 Å of vacuum, with smoothed edges, parts it from the insulator on each side. That width was fitted to the far atoms' potentials in 58 charged states of such stacks with glasses, and in five with h-BN. Each cell is a periodic stack of 200 to 350 atoms or so, and a charge's images are corrected for in a model of layered dielectrics. Each charge has the lowest form that a search found near that site with the charge kept at the defect. Where a level lies outside the stack's gap, one of its charges is only metastable, and may lie several eV over a form that gives its carrier to the bands. A layer's band edges are calculated apart, in the same functional on a k-mesh, and lined up by the potential at its inner atoms. They are the bulk material's, and lack a thin layer's confinement, though a monolayer's are those of the lone sheet. A crystal's have r²SCAN's shift from spin–orbit coupling, which nothing else has, and a glass's lie in the tails of its bands. Against 10 measured levels of dangling bonds at Si and SiC under SiO₂, HSE06 was 0.58 eV off on average (28% of the gap). That failed our check, as it did no better between like cases than predicting no change. On Si its +1/0 levels were on average 0.31 eV too low (28%), and its 0/−1 levels 0.13 eV too high (12%). On SiC those of a C adatom over a second-layer C, which may not be the measured centre, were 2.01 eV too high (62%). Against 46 measured levels of main-group defects in bulk crystals, placed in the middle of such stacks' channels, HSE06 gave a value for 43, and was 0.13 eV off on average (7% of the gap). That missed our marks, but beat predicting no change between like cases. Against 24 measured levels of transition metals placed likewise, HSE06 was 0.18 eV off on average (13% of the gap). That passed our check. Against 9 measured levels in insulators, which are less surely assigned, HSE06 gave a value for 7, and was 0.54 eV off on average (8% of the insulator's calculated gap), mostly too low. That missed our marks, but beat predicting no change between like cases. Against 36 measured valence offsets at insulators, HSE06 was 0.73 eV off on average (36% of their size), mostly too low. That missed our marks, but beat predicting no change between like cases. HSE06's isotropic hyperfine couplings were a median of 22% from 9 measured ones. That missed our marks, but beat predicting no change between like cases."], "members": [{"member": "Mo: a dangling bond on O, backed by three Hf, 1.5 Å into the amorphous HfO₂ from interface 2, monolayer MoS₂ over amorphous HfO₂ (at H196), from the valence edge of monolayer MoS₂", "note": "In HSE06's charge +1 every held start rebonded, so that the defect left the site at which it was made, or spread into the glass. A level to a charge that stayed includes that rearrangement, which needn't be undone when the carrier returns.", "HSE06": 0.59, "HISS": 0.66, "TASK": 0.24, "r²SCAN": 0.17}, {"member": "W: a dangling bond on O, backed by three Hf, 1.5 Å into the amorphous HfO₂ from interface 2, monolayer WS₂ over amorphous HfO₂ (at H196), from the valence edge of monolayer WS₂", "note": "In HSE06's charge +1 every held start rebonded, so that the defect left the site at which it was made, or spread into the glass. A level to a charge that stayed includes that rearrangement, which needn't be undone when the carrier returns.", "HSE06": 0.15, "HISS": 0.2, "TASK": -0.12, "r²SCAN": -0.2}], "agreement": {"margin": 0.05, "HISS against HSE06": {"on_each_member's_sign": {"agree": 2, "disagree": 0}, "on_each_pair's_order": {"agree": 1, "disagree": 0}, "mean_difference": 0.06, "mean_absolute_difference_as_percent_of_the_mean_size": 16.2, "mean_absolute_difference_in_changes_between_members_as_percent_of_their_mean_size": 4.5}, "TASK against HSE06": {"on_each_member's_sign": {"agree": 1, "disagree": 1}, "on_each_pair's_order": {"agree": 1, "disagree": 0}, "mean_difference": -0.31, "mean_absolute_difference_as_percent_of_the_mean_size": 83.8, "mean_absolute_difference_in_changes_between_members_as_percent_of_their_mean_size": 18.2}, "r²SCAN against HSE06": {"on_each_member's_sign": {"agree": 1, "disagree": 1}, "on_each_pair's_order": {"agree": 1, "disagree": 0}, "mean_difference": -0.385, "mean_absolute_difference_as_percent_of_the_mean_size": 104.1, "mean_absolute_difference_in_changes_between_members_as_percent_of_their_mean_size": 15.9}}}, {"quantity": "the level 0/−1, in eV over the valence edge that each member names", "methods_and_checks": ["Plane-wave PAW DFT, with waves that fade out about a cutoff of 510 eV and end at 561, the one k-point (¼, ¼, ¼) and 0.01 eV of Gaussian smearing. The meta-GGA r²SCAN and the screened hybrid HSE06 each relaxed all the atoms, at a fixed lattice. In this stack r²SCAN has rVV10 and HSE06 has D3(BJ), and the others have no dispersion. In the model that corrects for periodic images, the sheet has its bulk crystal's permittivities over one layer's spacing, and a further 0.6 Å of vacuum, with smoothed edges, parts it from the insulator on each side. That width was fitted to the far atoms' potentials in 58 charged states of such stacks with glasses, and in five with h-BN. Each cell is a periodic stack of 200 to 350 atoms or so, and a charge's images are corrected for in a model of layered dielectrics. Each charge has the lowest form that a search found near that site with the charge kept at the defect. Where a level lies outside the stack's gap, one of its charges is only metastable, and may lie several eV over a form that gives its carrier to the bands. A layer's band edges are calculated apart, in the same functional on a k-mesh, and lined up by the potential at its inner atoms. They are the bulk material's, and lack a thin layer's confinement, though a monolayer's are those of the lone sheet. A crystal's have r²SCAN's shift from spin–orbit coupling, which nothing else has, and a glass's lie in the tails of its bands. Against 10 measured levels of dangling bonds at Si and SiC under SiO₂, HSE06 was 0.58 eV off on average (28% of the gap). That failed our check, as it did no better between like cases than predicting no change. On Si its +1/0 levels were on average 0.31 eV too low (28%), and its 0/−1 levels 0.13 eV too high (12%). On SiC those of a C adatom over a second-layer C, which may not be the measured centre, were 2.01 eV too high (62%). Against 46 measured levels of main-group defects in bulk crystals, placed in the middle of such stacks' channels, HSE06 gave a value for 43, and was 0.13 eV off on average (7% of the gap). That missed our marks, but beat predicting no change between like cases. Against 24 measured levels of transition metals placed likewise, HSE06 was 0.18 eV off on average (13% of the gap). That passed our check. Against 9 measured levels in insulators, which are less surely assigned, HSE06 gave a value for 7, and was 0.54 eV off on average (8% of the insulator's calculated gap), mostly too low. That missed our marks, but beat predicting no change between like cases. Against 36 measured valence offsets at insulators, HSE06 was 0.73 eV off on average (36% of their size), mostly too low. That missed our marks, but beat predicting no change between like cases. HSE06's isotropic hyperfine couplings were a median of 22% from 9 measured ones. That missed our marks, but beat predicting no change between like cases."], "members": [{"member": "Mo: a dangling bond on O, backed by three Hf, 1.5 Å into the amorphous HfO₂ from interface 2, monolayer MoS₂ over amorphous HfO₂ (at H196), from the valence edge of monolayer MoS₂", "note": "In HSE06 these two charges are never the lowest together. In HSE06's charge +1 every held start rebonded, so that the defect left the site at which it was made, or spread into the glass. A level to a charge that stayed includes that rearrangement, which needn't be undone when the carrier returns.", "HSE06": 0.37, "HISS": 0.4, "TASK": 0.12, "r²SCAN": 0.11}, {"member": "W: a dangling bond on O, backed by three Hf, 1.5 Å into the amorphous HfO₂ from interface 2, monolayer WS₂ over amorphous HfO₂ (at H196), from the valence edge of monolayer WS₂", "note": "In HSE06 these two charges are never the lowest together. In HSE06's charge +1 every held start rebonded, so that the defect left the site at which it was made, or spread into the glass. A level to a charge that stayed includes that rearrangement, which needn't be undone when the carrier returns.", "HSE06": -0.07, "HISS": -0.05, "TASK": -0.22, "r²SCAN": -0.26}], "agreement": {"margin": 0.05, "HISS against HSE06": {"on_each_member's_sign": {"agree": 1, "disagree": 0, "too_close_to_tell": 1}, "on_each_pair's_order": {"agree": 1, "disagree": 0}, "mean_difference": 0.025, "mean_absolute_difference_as_percent_of_the_mean_size": 11.4, "mean_absolute_difference_in_changes_between_members_as_percent_of_their_mean_size": 2.3}, "TASK against HSE06": {"on_each_member's_sign": {"agree": 2, "disagree": 0}, "on_each_pair's_order": {"agree": 1, "disagree": 0}, "mean_difference": -0.2, "mean_absolute_difference_as_percent_of_the_mean_size": 90.9, "mean_absolute_difference_in_changes_between_members_as_percent_of_their_mean_size": 22.7}, "r²SCAN against HSE06": {"on_each_member's_sign": {"agree": 2, "disagree": 0}, "on_each_pair's_order": {"agree": 1, "disagree": 0}, "mean_difference": -0.225, "mean_absolute_difference_as_percent_of_the_mean_size": 102.3, "mean_absolute_difference_in_changes_between_members_as_percent_of_their_mean_size": 15.9}}}, {"quantity": "the formation energy of charge +1, in eV, from the site with its H, with atoms exchanged with their elements and the Fermi level at the valence edge that each member names", "methods_and_checks": ["Plane-wave PAW DFT, with waves that fade out about a cutoff of 510 eV and end at 561, the one k-point (¼, ¼, ¼) and 0.01 eV of Gaussian smearing. The meta-GGA r²SCAN and the screened hybrid HSE06 each relaxed all the atoms, at a fixed lattice. In this stack r²SCAN has rVV10 and HSE06 has D3(BJ), and the others have no dispersion. In the model that corrects for periodic images, the sheet has its bulk crystal's permittivities over one layer's spacing, and a further 0.6 Å of vacuum, with smoothed edges, parts it from the insulator on each side. That width was fitted to the far atoms' potentials in 58 charged states of such stacks with glasses, and in five with h-BN. Each cell is a periodic stack of 200 to 350 atoms or so, and a charge's images are corrected for in a model of layered dielectrics. Each charge has the lowest form that a search found near that site with the charge kept at the defect. Where a level lies outside the stack's gap, one of its charges is only metastable, and may lie several eV over a form that gives its carrier to the bands. A layer's band edges are calculated apart, in the same functional on a k-mesh, and lined up by the potential at its inner atoms. They are the bulk material's, and lack a thin layer's confinement, though a monolayer's are those of the lone sheet. A crystal's have r²SCAN's shift from spin–orbit coupling, which nothing else has, and a glass's lie in the tails of its bands. Against 10 measured levels of dangling bonds at Si and SiC under SiO₂, HSE06 was 0.58 eV off on average (28% of the gap). That failed our check, as it did no better between like cases than predicting no change. On Si its +1/0 levels were on average 0.31 eV too low (28%), and its 0/−1 levels 0.13 eV too high (12%). On SiC those of a C adatom over a second-layer C, which may not be the measured centre, were 2.01 eV too high (62%). Against 46 measured levels of main-group defects in bulk crystals, placed in the middle of such stacks' channels, HSE06 gave a value for 43, and was 0.13 eV off on average (7% of the gap). That missed our marks, but beat predicting no change between like cases. Against 24 measured levels of transition metals placed likewise, HSE06 was 0.18 eV off on average (13% of the gap). That passed our check. Against 9 measured levels in insulators, which are less surely assigned, HSE06 gave a value for 7, and was 0.54 eV off on average (8% of the insulator's calculated gap), mostly too low. That missed our marks, but beat predicting no change between like cases. Against 36 measured valence offsets at insulators, HSE06 was 0.73 eV off on average (36% of their size), mostly too low. That missed our marks, but beat predicting no change between like cases. HSE06's isotropic hyperfine couplings were a median of 22% from 9 measured ones. That missed our marks, but beat predicting no change between like cases."], "members": [{"member": "Mo: a dangling bond on O, backed by three Hf, 1.5 Å into the amorphous HfO₂ from interface 2, monolayer MoS₂ over amorphous HfO₂ (at H196), from the valence edge of monolayer MoS₂", "note": "In HSE06's charge +1 every held start rebonded, so that the defect left the site at which it was made, or spread into the glass. A level to a charge that stayed includes that rearrangement, which needn't be undone when the carrier returns.", "HSE06": 1.91, "HISS": 1.92, "r²SCAN": 2.26}, {"member": "W: a dangling bond on O, backed by three Hf, 1.5 Å into the amorphous HfO₂ from interface 2, monolayer WS₂ over amorphous HfO₂ (at H196), from the valence edge of monolayer WS₂", "note": "In HSE06's charge +1 every held start rebonded, so that the defect left the site at which it was made, or spread into the glass. A level to a charge that stayed includes that rearrangement, which needn't be undone when the carrier returns.", "HSE06": 2.36, "HISS": 2.38, "r²SCAN": 2.63}], "agreement": {"margin": 0.05, "all methods": {"on_each_member's_sign": {"agree": 2, "disagree": 0}, "on_each_pair's_order": {"agree": 1, "disagree": 0}}, "HISS against HSE06": {"on_each_member's_sign": {"agree": 2, "disagree": 0}, "on_each_pair's_order": {"agree": 1, "disagree": 0}, "mean_difference": 0.015, "mean_absolute_difference_as_percent_of_the_mean_size": 0.7, "mean_absolute_difference_in_changes_between_members_as_percent_of_their_mean_size": 2.2}, "r²SCAN against HSE06": {"on_each_member's_sign": {"agree": 2, "disagree": 0}, "on_each_pair's_order": {"agree": 1, "disagree": 0}, "mean_difference": 0.31, "mean_absolute_difference_as_percent_of_the_mean_size": 14.5, "mean_absolute_difference_in_changes_between_members_as_percent_of_their_mean_size": 17.8}}}, {"quantity": "the formation energy of charge 0, in eV, from the site with its H, with atoms exchanged with their elements", "methods_and_checks": ["Plane-wave PAW DFT, with waves that fade out about a cutoff of 510 eV and end at 561, the one k-point (¼, ¼, ¼) and 0.01 eV of Gaussian smearing. The meta-GGA r²SCAN and the screened hybrid HSE06 each relaxed all the atoms, at a fixed lattice. In this stack r²SCAN has rVV10 and HSE06 has D3(BJ), and the others have no dispersion. In the model that corrects for periodic images, the sheet has its bulk crystal's permittivities over one layer's spacing, and a further 0.6 Å of vacuum, with smoothed edges, parts it from the insulator on each side. That width was fitted to the far atoms' potentials in 58 charged states of such stacks with glasses, and in five with h-BN. Each cell is a periodic stack of 200 to 350 atoms or so, and a charge's images are corrected for in a model of layered dielectrics. Each charge has the lowest form that a search found near that site with the charge kept at the defect. Where a level lies outside the stack's gap, one of its charges is only metastable, and may lie several eV over a form that gives its carrier to the bands. A layer's band edges are calculated apart, in the same functional on a k-mesh, and lined up by the potential at its inner atoms. They are the bulk material's, and lack a thin layer's confinement, though a monolayer's are those of the lone sheet. A crystal's have r²SCAN's shift from spin–orbit coupling, which nothing else has, and a glass's lie in the tails of its bands. Against 10 measured levels of dangling bonds at Si and SiC under SiO₂, HSE06 was 0.58 eV off on average (28% of the gap). That failed our check, as it did no better between like cases than predicting no change. On Si its +1/0 levels were on average 0.31 eV too low (28%), and its 0/−1 levels 0.13 eV too high (12%). On SiC those of a C adatom over a second-layer C, which may not be the measured centre, were 2.01 eV too high (62%). Against 46 measured levels of main-group defects in bulk crystals, placed in the middle of such stacks' channels, HSE06 gave a value for 43, and was 0.13 eV off on average (7% of the gap). That missed our marks, but beat predicting no change between like cases. Against 24 measured levels of transition metals placed likewise, HSE06 was 0.18 eV off on average (13% of the gap). That passed our check. Against 9 measured levels in insulators, which are less surely assigned, HSE06 gave a value for 7, and was 0.54 eV off on average (8% of the insulator's calculated gap), mostly too low. That missed our marks, but beat predicting no change between like cases. Against 36 measured valence offsets at insulators, HSE06 was 0.73 eV off on average (36% of their size), mostly too low. That missed our marks, but beat predicting no change between like cases. HSE06's isotropic hyperfine couplings were a median of 22% from 9 measured ones. That missed our marks, but beat predicting no change between like cases."], "members": [{"member": "Mo: a dangling bond on O, backed by three Hf, 1.5 Å into the amorphous HfO₂ from interface 2, monolayer MoS₂ over amorphous HfO₂ (at H196), from the valence edge of monolayer MoS₂", "note": "In HSE06's charge +1 every held start rebonded, so that the defect left the site at which it was made, or spread into the glass. A level to a charge that stayed includes that rearrangement, which needn't be undone when the carrier returns.", "HSE06": 2.73, "HISS": 2.83, "r²SCAN": 2.49}, {"member": "W: a dangling bond on O, backed by three Hf, 1.5 Å into the amorphous HfO₂ from interface 2, monolayer WS₂ over amorphous HfO₂ (at H196), from the valence edge of monolayer WS₂", "note": "In HSE06's charge +1 every held start rebonded, so that the defect left the site at which it was made, or spread into the glass. A level to a charge that stayed includes that rearrangement, which needn't be undone when the carrier returns.", "HSE06": 2.73, "HISS": 2.83, "r²SCAN": 2.49}], "agreement": {"margin": 0.05, "all methods": {"on_each_member's_sign": {"agree": 2, "disagree": 0}, "on_each_pair's_order": {"agree": 0, "disagree": 0, "too_close_to_tell": 1}}, "HISS against HSE06": {"on_each_member's_sign": {"agree": 2, "disagree": 0}, "on_each_pair's_order": {"agree": 0, "disagree": 0, "too_close_to_tell": 1}, "mean_difference": 0.1, "mean_absolute_difference_as_percent_of_the_mean_size": 3.7, "mean_absolute_difference_in_changes_between_members_as_percent_of_their_mean_size": null}, "r²SCAN against HSE06": {"on_each_member's_sign": {"agree": 2, "disagree": 0}, "on_each_pair's_order": {"agree": 0, "disagree": 0, "too_close_to_tell": 1}, "mean_difference": -0.24, "mean_absolute_difference_as_percent_of_the_mean_size": 8.8, "mean_absolute_difference_in_changes_between_members_as_percent_of_their_mean_size": null}}}, {"quantity": "the formation energy of charge −1, in eV, from the site with its H, with atoms exchanged with their elements and the Fermi level at the valence edge that each member names", "methods_and_checks": ["Plane-wave PAW DFT, with waves that fade out about a cutoff of 510 eV and end at 561, the one k-point (¼, ¼, ¼) and 0.01 eV of Gaussian smearing. The meta-GGA r²SCAN and the screened hybrid HSE06 each relaxed all the atoms, at a fixed lattice. In this stack r²SCAN has rVV10 and HSE06 has D3(BJ), and the others have no dispersion. In the model that corrects for periodic images, the sheet has its bulk crystal's permittivities over one layer's spacing, and a further 0.6 Å of vacuum, with smoothed edges, parts it from the insulator on each side. That width was fitted to the far atoms' potentials in 58 charged states of such stacks with glasses, and in five with h-BN. Each cell is a periodic stack of 200 to 350 atoms or so, and a charge's images are corrected for in a model of layered dielectrics. Each charge has the lowest form that a search found near that site with the charge kept at the defect. Where a level lies outside the stack's gap, one of its charges is only metastable, and may lie several eV over a form that gives its carrier to the bands. A layer's band edges are calculated apart, in the same functional on a k-mesh, and lined up by the potential at its inner atoms. They are the bulk material's, and lack a thin layer's confinement, though a monolayer's are those of the lone sheet. A crystal's have r²SCAN's shift from spin–orbit coupling, which nothing else has, and a glass's lie in the tails of its bands. Against 10 measured levels of dangling bonds at Si and SiC under SiO₂, HSE06 was 0.58 eV off on average (28% of the gap). That failed our check, as it did no better between like cases than predicting no change. On Si its +1/0 levels were on average 0.31 eV too low (28%), and its 0/−1 levels 0.13 eV too high (12%). On SiC those of a C adatom over a second-layer C, which may not be the measured centre, were 2.01 eV too high (62%). Against 46 measured levels of main-group defects in bulk crystals, placed in the middle of such stacks' channels, HSE06 gave a value for 43, and was 0.13 eV off on average (7% of the gap). That missed our marks, but beat predicting no change between like cases. Against 24 measured levels of transition metals placed likewise, HSE06 was 0.18 eV off on average (13% of the gap). That passed our check. Against 9 measured levels in insulators, which are less surely assigned, HSE06 gave a value for 7, and was 0.54 eV off on average (8% of the insulator's calculated gap), mostly too low. That missed our marks, but beat predicting no change between like cases. Against 36 measured valence offsets at insulators, HSE06 was 0.73 eV off on average (36% of their size), mostly too low. That missed our marks, but beat predicting no change between like cases. HSE06's isotropic hyperfine couplings were a median of 22% from 9 measured ones. That missed our marks, but beat predicting no change between like cases."], "members": [{"member": "Mo: a dangling bond on O, backed by three Hf, 1.5 Å into the amorphous HfO₂ from interface 2, monolayer MoS₂ over amorphous HfO₂ (at H196), from the valence edge of monolayer MoS₂", "note": "In HSE06's charge +1 every held start rebonded, so that the defect left the site at which it was made, or spread into the glass. A level to a charge that stayed includes that rearrangement, which needn't be undone when the carrier returns.", "HSE06": 3.1, "HISS": 3.23, "r²SCAN": 2.59}, {"member": "W: a dangling bond on O, backed by three Hf, 1.5 Å into the amorphous HfO₂ from interface 2, monolayer WS₂ over amorphous HfO₂ (at H196), from the valence edge of monolayer WS₂", "note": "In HSE06's charge +1 every held start rebonded, so that the defect left the site at which it was made, or spread into the glass. A level to a charge that stayed includes that rearrangement, which needn't be undone when the carrier returns.", "HSE06": 2.66, "HISS": 2.78, "r²SCAN": 2.23}], "agreement": {"margin": 0.05, "all methods": {"on_each_member's_sign": {"agree": 2, "disagree": 0}, "on_each_pair's_order": {"agree": 1, "disagree": 0}}, "HISS against HSE06": {"on_each_member's_sign": {"agree": 2, "disagree": 0}, "on_each_pair's_order": {"agree": 1, "disagree": 0}, "mean_difference": 0.125, "mean_absolute_difference_as_percent_of_the_mean_size": 4.3, "mean_absolute_difference_in_changes_between_members_as_percent_of_their_mean_size": 2.3}, "r²SCAN against HSE06": {"on_each_member's_sign": {"agree": 2, "disagree": 0}, "on_each_pair's_order": {"agree": 1, "disagree": 0}, "mean_difference": -0.47, "mean_absolute_difference_as_percent_of_the_mean_size": 16.3, "mean_absolute_difference_in_changes_between_members_as_percent_of_their_mean_size": 18.2}}}]}